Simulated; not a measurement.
{"formula": "CsBiHgCl6", "space_group": "P312", "property": "orbital make-up of the electronic states", "method": {"name": "r²SCAN+rVV10, with Löwdin's projections of the states", "program": "our DFT code", "known_error": "In our tests on 61 crystals, our DFT code and VASP agreed within 0.05 eV on a centre and 1 point on a share nine times in ten, but another choice of orbitals often changes a share by 10 to 60% of itself, and typically moves a centre by 0.1 eV, or by 0.3 for an early metal's d and 0.7 for a metal's p."}, "notes": ["Our DFT code projects the states on free atoms' orbitals, made orthogonal by Löwdin's method, and our own script averages over energy, so counts and shares are approximate.", "A shell's centre is the mean energy of the middle 80% of its filled states, over all its element's atoms, and its marks are the means around their 10% and 90% points. Its count includes its share of the bonds, so a formally empty shell has one too.", "Energies are from the valence-band top, and states are counted down to −17 eV. A shell may have gaps between its marks, so its centre is a mean and needn't be a level. Weight in a distant band can pull a mark far out, and the centre too.", "The shares of the highest filled and the lowest empty state are means over any states that are degenerate with them. Those within 0.3 eV can differ, since a flatter band nearby can outweigh that state.", "The empty d shell of Cs isn't projected on, so the other atoms' shares take in part of that weight.", "These states are calculated without spin–orbit coupling, which would split Bi 6p, Cs 5p and Hg 5d."], "caution": "Some of these results are doubtful; see the notes after them.", "structure": {"cell": {"a": 7.022, "c": 7.468}, "sites": [["Cs", "1a", 0, 0, 0], ["Bi", "1d", "1/3", "2/3", 0.5], ["Hg", "1f", "2/3", "1/3", 0.5], ["Cl", "6l", 0.3813, 0.0045, 0.7103]], "relaxed_in": "r²SCAN+rVV10", "starting_structure": "a calculated one from the Alexandria database"}, "values": {"filled_shells": {"Cs 5p": {"electrons_per_atom": 6.0, "centre_eV": -6.09, "lower_mark_eV": -6.1, "upper_mark_eV": -5.8}, "Bi 6s": {"electrons_per_atom": 2.0, "centre_eV": -8.59, "lower_mark_eV": -12.6, "upper_mark_eV": -1.1}, "Bi 6p": {"electrons_per_atom": 1.8, "centre_eV": null, "lower_mark_eV": null, "upper_mark_eV": -2.5}, "Hg 5d": {"electrons_per_atom": 10.0, "centre_eV": -5.01, "lower_mark_eV": -5.3, "upper_mark_eV": -3.2}, "Cl 3p": {"electrons_per_atom": 5.6, "centre_eV": -1.46, "lower_mark_eV": -3.5, "upper_mark_eV": -0.3}}, "shares_within_0.3_eV_of_the_valence_band_top_percent": {"Cl 3p": 85, "Hg 5d": 8, "Bi 6s": 6, "the rest": 1}, "shares_within_0.3_eV_of_the_conduction_band_bottom_percent": {"Cl 3p": 33, "the rest": 67}, "shares_of_the_highest_filled_state_percent": {"Cl 3p": 84, "Bi 6s": 15, "the rest": 1}, "shares_of_the_lowest_empty_state_percent": {"Cl 3p": 29, "the rest": 71}}, "ground_state": {"method": "r²SCAN+rVV10", "program": "our DFT code", "energy_above_hull_meV_per_atom": 53, "magnetic_order": "none"}, "notes_on_the_results": {"notes": ["Part of Bi 6p lies far down, among the s bands, which pull its lower mark down to −13.9 eV, and can pull its centre too, which comes out at −4.39 eV, so neither is given as a value.", "The highest energy at which Cs 5p holds most of the states is −6.03 eV, and the next band begins 0.70 eV above that.", "The rest of the states lies in shells that aren't named, such as most elements' outer s, or in no orbital, as between the atoms. At the conduction-band bottom it is so large that the named shells are a poor description. Most metals' empty p shells aren't projected on, so their neighbours' counts and shares take in part of that weight.", "The remaining notes are on the crystal's structure and ground state.", "Spin–orbit coupling narrows the gap in r²SCAN+rVV10 little, if at all. In our tests on such compounds of Pb, Bi or Po, that gap was typically 20 to 30% narrower than HSE06's, which may itself be too wide."]}, "run_times": {"this_property": ["Our DFT code, r²SCAN+rVV10 single point with density of states (9 atoms, 4×4×4 k-mesh, 648-point k-mesh for the density of states): 19 s on 16 vCPUs (Intel Xeon)."]}}